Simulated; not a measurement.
{"formula": "NaF", "space_group": "Fm-3m", "property": "relaxed structure and ground state", "method": {"name": "BLYP", "program": "dft", "in_general": "The crystal is relaxed with density functional theory in a plane-wave PAW code, using BLYP, a GGA functional, with spin. DFT starts from a learned potential's guess (PET-MAD or PET-OMat) where that lies near the starting structure, and from the starting structure too where the guess goes far. A few collinear magnetic orders are tried wherever a moment survives, and the relaxation keeps the starting symmetry unless such an order lowers it. All this is at 0 K, for perfectly ordered crystals, without zero-point energy, spin–orbit coupling, a Hubbard U or long-range dispersion forces."}, "values": {"volume_Å3_per_atom": 13.09, "density_g_per_cm3": 2.66, "formation_energy_eV_per_atom": -2.852, "band_gap_eV": 6.11, "least_direct_gap_eV": 6.11, "magnetic_order": "none"}, "structure": {"cell": {"a": 4.714}, "sites": [["Na", "4a", 0, 0, 0], ["F", "4b", 0.5, 0.5, 0.5]], "relaxed_in": "BLYP", "starting_structure": "a measured one from the Crystallography Open Database", "before_relaxation": {"space_group": "Fm-3m", "cell": {"a": 4.634}, "sites": [["Na", "4a", 0, 0, 0], ["F", "4b", 0.5, 0.5, 0.5]]}}, "measured": ["Measured at 303 K: a = 4.634 Å (Deshpande, Acta Crystallographica, 1961; COD 9007457). The relaxed volume is 5.3% larger."], "notes_on_the_results": {"notes": ["Relaxed NaF: space group Fm-3m, 2 atoms in the primitive cell, 13.09 Å³ per atom, 2.66 g/cm³", "Neighbours: Na has 6 F at 2.36 Å [NaF₆ octahedron]. F has 6 Na at 2.36 Å. The shortest Na–Na distance is 3.33 Å.", "Formation energy: −2.852 eV per atom, from bcc Na (space group Im-3m) and F₂ molecules.", "Magnetism: no moments survive from a start with parallel spins.", "Band gap (BLYP): 6.11 eV, direct, at Γ."]}, "run_times": {"this_calculation": ["BLYP single point, 2 runs (2 atoms): 1 s (7×7×7 k-mesh, spin-polarised) and 2 s (11×11×11 k-mesh) on 4 vCPUs (Intel Xeon).", "BLYP relaxation (2 atoms, 7×7×7 k-mesh, 5 steps): 4 s on 4 vCPUs (Intel Xeon).", "BLYP single point with band energies, 2 runs (2 atoms, 7×7×7 k-mesh): 1 s (bands at 83 k-points) and 2 s (bands at 2 k-points) on 4 vCPUs (Intel Xeon).", "Together these used 40 vCPU-seconds."]}}